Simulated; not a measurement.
{"formula": "RhPt2", "space_group": "P-3m1", "property": "Bader charges", "method": {"name": "r²SCAN, with Bader's analysis of the density", "program": "our DFT code", "known_error": "In our tests on over 100 crystals, our DFT code's and VASP's mean charges of an element differed by 0.01 e in the median, and by about 0.3 e at most, in perchlorates, where our DFT code's match a calculation with all the electrons."}, "notes": ["A Bader charge is not an oxidation state: in a salt it's usually smaller, and in an alloy it also counts how the atoms share the space.", "Our own script averages the atoms' charges, and gives any maximum of the density on a bond between two like atoms of a non-metal or metalloid to those atoms.", "Electrons between the atoms, as in an electride, count as an atom's unless the density has a maximum there.", "The values leave out spin–orbit coupling.", "The remaining notes are on the crystal's structure and ground state.", "The magnetic orders were compared without spin–orbit coupling, which is strong on Rh, and can change which is lowest.", "r²SCAN can give a metal moments that are too large, or that the real one lacks, and can choose the wrong order."], "caution": "The crystal's structure or ground state is in some doubt; see the notes after the results.", "values": {"mean_charges_e": {"Rh": 0.2, "Pt": -0.1}, "mean_basin_volumes_Å3": {"Rh": 13.7, "Pt": 15.5}}, "structure": {"cell": {"a": 2.765, "c": 6.754}, "sites": [["Rh", "1a", 0, 0, 0], ["Pt", "2d", "1/3", "2/3", 0.327]], "relaxed_in": "r²SCAN", "starting_structure": "a calculated one from the Alexandria database"}, "ground_state": {"method": "r²SCAN", "program": "our DFT code", "energy_above_hull_meV_per_atom": 17, "magnetic_order": "antiferromagnetic"}, "notes_on_the_results": {"notes": ["The remaining notes are on the crystal's structure and ground state.", "The crystal lies 17 meV per atom above another structure of this formula, one from Alexandria in space group Immm."]}, "run_times": {"this_property": ["Our DFT code, r²SCAN single point with Bader charges (6 atoms, 2,304 k-points, spin-polarised): 34 s on 16 vCPUs (Intel Xeon)."]}}